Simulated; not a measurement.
{"property": "capture of carriers at a defect's level", "host": "monoclinic ZrO₂", "formula": "ZrO2", "space_group": "P2_1/c", "defect": "Cl on a site of O", "symbol": "Cl_O", "level": "(0/-1)", "lies_on": "site 2 of O's 2 kinds (3 Zr at a mean 2.09 Å in the crystal)", "series": ["Capture at the levels of Cl_O in monoclinic ZrO₂", "Capture at the (0/-1) level of Cl_O in monoclinic ZrO₂, alone and with a neighbouring defect", "Capture at the (0/-1) level of defects on a site of O in monoclinic ZrO₂", "Capture at the (0/-1) level of Cl on an anion's site, in several hosts"], "method": "Every value is calculated by DFT, and not measured, in our plane-wave PAW DFT code. Each is under its method's name: the screened hybrid HSE06; DD-r²SCAN, which is r²SCAN with a share of 1/ε∞ = 0.206 of unscreened exact exchange; the middle-range hybrid HISS; or plain r²SCAN, whose gap is too narrow. The cell has 144 sites, on r²SCAN's lattice, with one mean-value k-point and smooth cutoffs centred on 510 eV (HSE06 and HISS) and 540 eV (DD-r²SCAN and r²SCAN). Each charge's start came from a search of many sites, shapes and spins in r²SCAN and HSE06, on an earlier build. HSE06 relaxed those starts. To find two states that a downhill path joins, one charge's structure is then given the other charge and relaxed. Each method relaxed both states at those spins, and followed each along the line through the minima, with closed shells kept unpolarised. Lower electronic states were searched for at both minima's structures, and not at the other points. The points take a looser SCF tolerance than the default, which moved a test's energy by under 0.2 meV. Where the carrier leaves its orbital on the defect, the difference of the two curves is extended as a straight line. Levels have Kumagai and Oba's correction (Phys. Rev. B 89, 195205), and count from that method's own band edges. The ions beyond the cell are added, as a second vibration that a point charge displaces, to the relaxation energies, Huang–Rhys factors, light, barriers and cross-sections. Cross-sections follow Alkauskas, Yan and Van de Walle (Phys. Rev. B 90, 075202), on each method's anharmonic curves. All take HSE06's electron–phonon coupling with the bands within 26 meV of the edge, uncorrected for the cell's charge, and a point charge's Sommerfeld factor at HSE06's harmonic mean mass. That analysis is by our own code. There is no spin–orbit coupling, dispersion term, vibrational entropy or narrowing of the gap by vibrations.", "lab_check": {"result": "This kind missed most of the marks that were set before it was compared with measurements. Only its levels passed. The figures are HSE06's, mostly for Si, Ge and GaN, and no gate oxide or silicon nitride was checked.", "levels": "Passed in HSE06 and DD-r²SCAN, and missed in the other two. 55 of 57 were found, and missed by 0.13 eV on average (10% of the gap), and by up to 0.67. DD-r²SCAN's missed by 0.13, HISS's by 0.18 and r²SCAN's by 0.28. Differences within a host missed by 0.14 eV, which is 90% of their mean size, though those over 0.2 eV had the right sign in 93% of pairs. The only three in oxides (Ga₂O₃ and ZnO) were all about 0.4 eV too shallow (34 to 71% of their depth). HSE06's gaps of GaN and AlN are 8% too narrow, and the other hybrids' 5 to 16% too wide. Oxides' gaps may be further off.", "relaxation_energies": "Missed. 20 were too large by 0.17 eV on average (53% of the measured mean), as an offset and not a factor, and the other hybrids' were larger still. In GaN about 0.07 eV of that comes from how the measured ones are defined. Changes within a host were good to 28%, and those over 0.1 eV had the right sign in 96% of pairs. Ten phonon energies were 37% too low, largely as they leave out the ions beyond the cell.", "light": "Missed. All 16 energies were too low, by 0.45 eV on average (17%; DD-r²SCAN's missed by 12% and HISS's by 11%) and by up to 1.3 in ZnO, though changes over 0.2 eV within a host all had the right sign. Ten widths in GaN were within 11% on average, but their order was unreliable.", "cross_sections": "Missed badly. 30 of 44 got a value. The 16 that release under three times their relaxation energy were off by a median factor of 10, and by up to 10⁵. The other 14 were off by a median factor of about 6,000, and by up to 10¹⁰ or more, nearly all too low, as were all 7 at attractive centres.", "barriers": "Missed. The cross-sections' own had a value for only 11, which missed by 0.02 eV on average, or as much as their size. Of the 16 classical barriers on the curves, 8 were under 0.1 eV, and the rest were 0.12 to 2.3 eV. So a high barrier or a small cross-section here doesn't show that the real capture is slow."}, "known_error": "A random sample, of 69 levels of 25 defects, was repeated in HSE06 in a cell about twice as large, at one k-point. In gaps over 2 eV the levels moved by 0.3% of the gap on average, the relaxation energies by 1.5% of their mean and the barriers by 5% of theirs. In narrower gaps those were 1.3%, 7% and 27%, the last mostly in a few cases. Cross-sections typically moved under twofold, but at worst by over 10⁵ (in Ge). By the later, fuller set of those repeats, about one in nine distances between the minima, and one in seven Huang–Rhys factors, moved by 10% or more. Searching 26 crossings in all coordinates changed their barriers by about 20% of their mean, and lowered 5 by over 0.1 eV. In a small cell, VASP's HSE06 repeated 172 sums of the two relaxation energies to 0.3% of their mean in the wider gaps, and to 0.5% in the narrower. In one more it ended in another electronic state, and was 55% higher. A barrier that rests on an extended curve is rough. Searching 61 defects again, with three times the random moves, found a lower state at 7 of their 183 stable charges (4%).", "definitions": "Q is the mass-weighted distance along the straight line from the higher charge's minimum (x = 0) to the lower's (x = 1). A charge's relaxation energy is its energy at the other's structure above its own minimum. Its phonon energy is from the cell's curvature along Q about that minimum, and its Huang–Rhys factor counts the phonons in its relaxation. A barrier on the curves is the least classical energy at which the two states meet, with the carrier at its band's edge. Tunnelling or a crossing off the line can make a real activation energy far lower, and a repulsive centre's field adds to it. Marcus's is (released − λ)²/4λ, for the mean relaxation energy λ, where the two are within twofold. A capture is inverted if it releases more than the final charge's relaxation energy. Light's energies are vertical ones, between the level and that band's edge. They're given where they lie in the gap and both charges keep the carrier on the defect, and don't show that it glows. A width is at half height, for a Gaussian. It takes one vibration along the line for all those in the cell, and so is narrower than they would give wherever soft and stiff ones both take part. A cross-section is for direct capture by many phonons alone, into one final structure, and is the coefficient over √(3kT/m), with the density-of-states mass. It leaves out capture through excited or hydrogen-like states, other vibrations, Auger capture and light, so a real one can be far larger. The carrier is taken to be in its band, though many oxides trap holes by themselves. A host's atom between the sites, with an empty site beside it, has sometimes just swung aside by about 1 Å, with its bonds whole. A small v is a vacancy.", "notes_with_values_in_HSE06_unless_they_name_another_method": ["In this host HSE06 traps a hole with no defect, about 0.18 eV from its band's edge. So a defect binds one only by as much as its level is deeper than that.", "Some of these results are doubtful; see the notes after them."], "band_gap_eV": {"HSE06": 5.29, "DD-r²SCAN": 6.01, "HISS": 6.14, "r²SCAN": 4.15}, "level_above_valence_band_eV": {"HSE06": 5.13, "DD-r²SCAN": 5.62, "HISS": 5.97, "r²SCAN": 4.21}, "distance_between_the_minima_u½Å": {"HSE06": 1.36, "DD-r²SCAN": 1.38, "HISS": 1.5, "r²SCAN": 0.82}, "longest_move_of_an_atom_Å": {"HSE06": 0.13, "DD-r²SCAN": 0.13, "HISS": 0.13, "r²SCAN": 0.08}, "part_of_each_relaxation_energy_from_ions_beyond_the_cell_eV": 0.27, "states": [{"charge": 0, "net_spin_μB": 1, "structure_in_HSE06": "One Cl lies 0.61 Å from a 3-fold site of O, with 3 Zr at 2.43 to 2.60 Å and 9 O at 2.64 to 3.13 Å. Only an atom's twelve nearest neighbours are counted, and others may be as near as the last.", "relaxation_energy_eV": {"HSE06": 0.62, "DD-r²SCAN": 0.65, "HISS": 0.71, "r²SCAN": 0.36}, "phonon_energy_meV": {"HSE06": 39, "DD-r²SCAN": 40, "HISS": 39, "r²SCAN": 30}, "Huang_Rhys_factor": {"HSE06": 12.0, "DD-r²SCAN": 13.0, "HISS": 14.0, "r²SCAN": 6.1}}, {"charge": -1, "net_spin_μB": 0, "structure_in_HSE06": "One Cl lies 0.60 Å from a 3-fold site of O, with 3 Zr at 2.44 to 2.60 Å and 8 O at 2.63 to 3.03 Å.", "relaxation_energy_eV": {"HSE06": 0.47, "DD-r²SCAN": 0.5, "HISS": 0.56, "r²SCAN": 0.3}, "phonon_energy_meV": {"HSE06": 35, "DD-r²SCAN": 37, "HISS": 38, "r²SCAN": 22}, "Huang_Rhys_factor": {"HSE06": 8.8, "DD-r²SCAN": 9.5, "HISS": 11.0, "r²SCAN": 4.4}}], "electron_capture": {"reaction": "Cl_O(0) + e⁻ → Cl_O(-1)", "centre": "neutral", "energy_released_eV": {"HSE06": 0.16, "DD-r²SCAN": 0.39, "HISS": 0.17, "r²SCAN": -0.06}, "barrier_on_the_curves_eV": {"HSE06": 0.06, "DD-r²SCAN": 0.01, "HISS": 0.08}, "Marcus's_barrier_eV": {"HSE06": 0.07, "DD-r²SCAN": 0.02, "HISS": 0.09, "r²SCAN": 0.12}, "absorbed_light_that_frees_the_carrier_eV": {"HSE06": 0.77, "DD-r²SCAN": 1.03, "HISS": 0.88, "r²SCAN": 0.3}, "doubts_on_the_cross_section": "A value over 1.4e-14 cm² passes what s-wave scattering allows at 300 K, so it only shows that the capture is very fast.", "direct_multiphonon_cross_section_at_300_K_cm²": {"HSE06": 1.3e-14, "DD-r²SCAN": 8.3e-14, "HISS": 5.6e-15, "r²SCAN": 1e-15}, "its_range_among_the_hybrids_in_decades": 1.2, "in_HSE06": {"coupling_eV_per_u½Å": 0.098, "coupling_taken_at": "Cl_O(-1)", "Sommerfeld_factor_at_300_K": 1.0, "coefficient_at_300_K_cm³_per_s": 8.5e-08, "cross_section_cm²": {"150 K": 1.5e-14, "450 K": 1.3e-14}, "its_activation_energy_near_300_K_eV": 0.0}}, "hole_capture": {"reaction": "Cl_O(-1) + h⁺ → Cl_O(0)", "centre": "attractive", "energy_released_eV": {"HSE06": 5.13, "DD-r²SCAN": 5.62, "HISS": 5.97, "r²SCAN": 4.21}, "barrier_rests_on_an_extended_curve_in": "r²SCAN", "barrier_on_the_curves_eV": {"HSE06": "over 2.5", "DD-r²SCAN": "over 2.5", "HISS": "over 2.5", "r²SCAN": "over 2.5"}, "Marcus's_barrier_eV": {"HSE06": "over 2.5", "DD-r²SCAN": "over 2.5", "HISS": "over 2.5", "r²SCAN": "over 2.5"}, "emitted_light_eV": {"HSE06": 4.52, "DD-r²SCAN": 4.98, "HISS": 5.26, "r²SCAN": 3.86}, "its_width_at_0_K_eV": {"HSE06": 0.47, "DD-r²SCAN": 0.48, "HISS": 0.49, "r²SCAN": 0.4}, "doubts_on_the_cross_section": "In HSE06 the capture releases over three times its relaxation energy, where one vibration gives far too little, and other routes usually take over. An attractive centre often captures much faster through its hydrogen-like states.", "direct_multiphonon_cross_section_at_300_K_cm²": {"HSE06": "under 1e-24", "DD-r²SCAN": "under 1e-24", "HISS": "under 1e-24", "r²SCAN": "under 1e-24"}, "in_HSE06": {"coupling_eV_per_u½Å": 0.013, "coupling_taken_at": "Cl_O(-1)", "Sommerfeld_factor_at_300_K": 13.0}}, "agreement_between_methods": {"the_level_lies": {"in the gap's upper half": "HSE06, DD-r²SCAN and HISS", "outside the gap": "r²SCAN"}, "the_lower_barrier_on_the_curves_is": {"the electron's": "HSE06, DD-r²SCAN, HISS and r²SCAN"}, "the_electron's_capture_is": {"not inverted": "HSE06, DD-r²SCAN, HISS and r²SCAN"}, "the_hole's_capture_is": {"inverted": "HSE06, DD-r²SCAN, HISS and r²SCAN"}, "range_of_λ_among_the_hybrids_as_percent_of_its_mean": 16}, "atoms_in_HSE06": {"orbital_that_takes_the_carrier": "By Löwdin's projections at x = 0.5 and one k-point, which can make like atoms differ, it has 34% on Zr1 (mostly d), 18% on Zr6 (mostly d), 7% on Zr5 (mostly d) and 6% on Zr4 (mostly d), and 10% on the half of the atoms that is furthest from the defect.", "bonds_and_near_distances_that_change_most_Å_from_0_to_-1": ["O4–Zr1 2.239 → 2.321", "O5–Zr5 2.165 → 2.086", "O5–Zr1 2.101 → 2.162", "Zr6–O7 2.060 → 2.104", "Zr1–O1 2.163 → 2.205", "Zr6–O6 2.168 → 2.210"], "columns": "atom | place at x = 0, in Å from the defect's middle | move to x = 1, in Å | moments at x = 0 and 1, in μB | Bader charges likewise", "nearest_atoms": ["Cl1 | 0.00 0.00 0.00 | -0.03 0.00 0.00 | 0.02 0.00 | -0.70 -0.70", "Zr1 | -2.21 0.99 0.23 | -0.03 0.03 0.06 | 0.40 0.00 | 2.38 2.19", "Zr2 | 1.20 -2.10 -0.33 | -0.01 0.01 0.00 | 0.00 0.00 | 2.67 2.67", "Zr3 | 0.61 0.40 2.49 | -0.01 0.00 -0.01 | 0.01 0.00 | 2.69 2.68", "O1 | -0.81 2.47 -0.49 | 0.03 0.01 -0.01 | 0.03 0.00 | -1.33 -1.32", "O2 | 2.08 -0.83 1.43 | -0.01 0.00 -0.01 | 0.00 0.00 | -1.39 -1.40", "O3 | 0.40 -1.38 -2.30 | 0.00 0.00 0.00 | 0.00 0.00 | -1.34 -1.34", "O4 | -2.61 -0.67 -1.22 | -0.01 -0.02 -0.01 | 0.01 0.00 | -1.39 -1.39", "O5 | -3.72 1.96 1.33 | -0.11 0.02 0.07 | 0.05 0.00 | -1.40 -1.42", "Zr4 | -2.34 2.97 2.87 | -0.02 0.01 -0.03 | 0.03 0.00 | 2.71 2.65", "Zr5 | -4.58 0.32 2.45 | 0.03 0.00 -0.02 | 0.04 0.00 | 2.71 2.64", "Zr6 | -4.13 3.41 -0.21 | 0.04 -0.03 0.02 | 0.19 0.00 | 2.61 2.49", "O6 | -4.92 4.09 -2.12 | 0.01 0.00 0.00 | 0.00 0.00 | -1.34 -1.34", "O7 | -5.31 4.93 0.52 | 0.00 0.00 0.01 | 0.00 0.00 | -1.34 -1.34"]}, "curves_in_HSE06": {"columns": "x | Q in u½Å | the cell's energy in eV above its own minimum, of Cl_O(0) | of Cl_O(-1). Brackets mark a point that the curve leaves out, as one charge's electrons are changing their state there or before it, and a dash one that wasn't obtained.", "points": ["-3.78 | -5.14 | 3.292 | –", "-1.46 | -1.99 | 0.438 | (0.618)", "-0.65 | -0.88 | 0.124 | (0.389)", "0.00 | 0.00 | 0.000 | 0.200", "0.25 | 0.34 | 0.021 | 0.124", "0.50 | 0.68 | 0.085 | 0.060", "0.75 | 1.02 | 0.193 | 0.016", "1.00 | 1.36 | 0.347 | 0.000", "1.75 | 2.38 | 1.090 | 0.169", "2.39 | 3.25 | 2.063 | 0.618", "3.06 | 4.16 | 3.404 | 1.408", "3.76 | 5.11 | 5.162 | 2.602"]}, "host_crystal": {"primitive_cell_Å": ["5.1534 0.0000 -0.0098", "0.0000 5.2249 0.0000", "-0.8617 0.0000 5.2606"], "supercell_matrix": [[-1, -2, -1], [1, -2, 1], [-2, 1, 1]], "nearest_image_Å": 12.5, "means_over_directions_in_r²SCAN": {"optical_permittivity": 4.86, "static_permittivity": 20.1, "mean_longitudinal_optical_phonon_meV": 87}, "masses_of_one_band_and_valley_in_HSE06": {"electron": {"density_of_states": 3.1, "harmonic_mean": 1.4}, "hole": {"density_of_states": 3.3, "harmonic_mean": 2.6}}}, "notes_on_the_results": {"notes_with_values_in_HSE06_unless_they_name_another_method": ["At the other charge's structure Cl_O(-1) has a lower electronic state than the one whose values are given: by 0.07 eV in DD-r²SCAN (net spin 0 μB) and 0.09 eV in HISS (net spin 0 μB).", "In r²SCAN the level lies outside the gap, so one of the two charges would give up its carrier to a band."]}, "run_times": ["HSE06 relaxation and search for lower electronic states in our DFT code, 3 runs (144 atoms): 32 to 39 s each on one H100.", "HSE06 in our DFT code: both charges' relaxations, the points of both curves, and the searches for lower electronic states (144 atoms): 250 s on one H100.", "HSE06 relaxation of the perfect supercell, and band edges in the primitive cell, in our DFT code (144 atoms): 16 s on one H200.", "HSE06 electron–phonon couplings with the band edges in our DFT code (144 atoms): 66 s on one H100.", "DD-r²SCAN in our DFT code: both charges' relaxations, the points of both curves, and the searches for lower electronic states (144 atoms): 356 s on one H100.", "DD-r²SCAN relaxation of the perfect supercell, and band edges in the primitive cell, in our DFT code (144 atoms): 24 s on one H200.", "HISS in our DFT code: both charges' relaxations, the points of both curves, and the searches for lower electronic states (144 atoms): 359 s on one H100.", "HISS relaxation of the perfect supercell, and band edges in the primitive cell, in our DFT code (144 atoms): 33 s on one H200.", "r²SCAN in our DFT code: both charges' relaxations, the points of both curves, and the searches for lower electronic states (144 atoms): 948 s on 32 vCPUs (AMD EPYC 9755).", "r²SCAN relaxation of the perfect supercell, and band edges in the primitive cell, in our DFT code (144 atoms): 12 s on 32 vCPUs (AMD EPYC)."]}